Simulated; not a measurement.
{"formula": "Cs2USBr5", "space_group": "I4mm", "property": "electric field gradients and quadrupole couplings", "method": {"name": "r²SCAN+U (U = 1 eV on uranium)", "program": "dft", "known_error": "In our tests on 74 crystals, none a known magnet or with a U, 83 quadrupole couplings lay typically 10% from the measured ones, but small ones can be far off, and in four salts with nearly degenerate d orbitals Fe's Mössbauer splittings were mostly 1.6 to 3 times too large."}, "notes": ["The gradients are for atoms at rest. Vzz is the tensor's principal value of largest size. A coupling is the size of eQVzz/h, for the isotope's tabulated quadrupole moment Q (Stone, IAEA, INDC(NDS)-0833, 2021). A site's number counts its element's sites in the structure's order.", "Spin–orbit coupling is left out, which can move the gradients at and beside U. In our tests it moved some heavy elements' by next to nothing, and Bi's in Bi₂Se₃ by over half.", "The gradients are those of the magnetic state, whose order, uneven filling of the orbitals or slight distortion can give a site a gradient or an asymmetry that the structure's symmetry forbids. Where it makes a site's atoms differ, the largest is given. An NQR line leaves out the hyperfine field of that order, which would split it.", "The remaining notes are on the crystal's structure and ground state.", "The ground state's moments on uranium are the spins alone, without the orbital moments that spin–orbit coupling brings. The real moments on uranium, and their order, may be quite different, or they may vanish.", "In our tests on UO₂, CeO₂ and CeF₃, the gap in r²SCAN+U was about 1 to 3 eV too narrow (against the measured gaps in Chen and Kaltsoyannis, J. Phys. Chem. C 126, 11426, 2022; Lukens et al., Chemical Science, 2023; and Itoh et al., Journal of Luminescence, 2009).", "With spin–orbit coupling a gap in r²SCAN+U is usually too narrow, so it needn't be nearer the real one than the gap without.", "r²SCAN+U can choose the wrong magnetic order, or give one to a crystal that really has none."], "caution": "The crystal's structure or ground state is in some doubt; see the notes after the results.", "structure": {"cell": {"a": 7.82, "c": 11.105}, "sites": [["Cs", "4b", 0, 0.5, 0], ["U", "2a", 0, 0, 0.2391], ["S", "2a", 0, 0, 0.0244], ["Br", "2a", 0, 0, 0.4885], ["Br", "8c", 0.2499, 0.2499, 0.2504]], "relaxed_in": "r²SCAN+U (U = 1 eV on uranium)", "starting_structure": "a calculated one from the Alexandria database"}, "values": {"sites": {"Cs": {"Vzz_1e21_V_per_m2": -1.32, "asymmetry": 0.21, "isotope": "133Cs", "quadrupole_coupling_size_MHz": 0.11, "highest_NQR_line_MHz": 0.023}, "U": {"Vzz_1e21_V_per_m2": null}, "S": {"Vzz_1e21_V_per_m2": -1.05, "asymmetry": 0.0, "isotope": "33S", "quadrupole_coupling_size_MHz": 1.75, "highest_NQR_line_MHz": 0.877}, "Br1": {"Vzz_1e21_V_per_m2": 12.2, "asymmetry": 0.0, "Vzz_axis": "along c (towards a neighbouring U)", "isotope": "79Br", "quadrupole_coupling_size_MHz": 90.9, "highest_NQR_line_MHz": 45.5}, "Br2": {"Vzz_1e21_V_per_m2": 8.34, "asymmetry": 0.43, "Vzz_axis": "towards a neighbouring U", "isotope": "79Br", "quadrupole_coupling_size_MHz": 62.3, "highest_NQR_line_MHz": 32.1}}}, "ground_state": {"method": "r²SCAN+U", "program": "dft", "energy_above_hull_meV_per_atom": 65, "magnetic_order": "antiferromagnetic"}, "notes_on_the_results": {"notes": ["In 10²¹ V/m², Vzz comes out as −11.7 (asymmetry 0.00) at U. That isn't given as a value, since the f shell may be partly filled, and this calculation can't be relied on for which of its orbitals are filled.", "By Löwdin's projections, Br1's p orbital along the axis of Vzz holds 1.66 electrons, and the two across it 1.80 each on average; Br2's p orbital along the axis of Vzz holds 1.69 electrons, and the two across it 1.79 each on average. These counts move charge from anions to cations, so they compare only between sites with like neighbours, and to about 0.03 electron. In our tests an imbalance of under 0.2 electron followed the gradient poorly.", "The remaining notes are on the crystal's structure and ground state.", "The spins lie 7.8 Å or more apart and hardly couple, so they would be paramagnetic at all but the lowest temperatures.", "The electrons with a U may settle in several states, and this is the lowest that a search found in this cell."]}, "run_times": {"this_property": ["r²SCAN+U single point with electric field gradients (18 atoms, 64 k-points, spin-polarised): 52 s on 16 vCPUs (Intel Xeon).", "r²SCAN+U single point (18 atoms, 64 k-points, spin-polarised): 64 s on 16 vCPUs (Intel Xeon).", "Together these used 31 vCPU-minutes."]}}